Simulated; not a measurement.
{"formula": "Mg3HgO4", "space_group": "Cmmm", "property": "point defect", "of": {"defect": "Li on Hg's site"}, "method": {"name": "DD-RSH-CAM supercell at one k-point, with the atoms held where r²SCAN left them after a search in PBEsol, and corrected for its size", "program": "VASP 6.6.1, with our DFT code for the band gap and the permittivities, and pydefect 0.10.1 for the correction", "known_error": "Four deep acceptors' levels were 0.4 to 1.2 eV deeper than measured."}, "notes": ["Charges from +1 to −1 were calculated, in a supercell of 96 atoms whose images lie 10.8 Å apart. There, at one mean-value k-point, away from Γ, VASP relaxed ten defect structures with PBEsol, and then, with r²SCAN, the best at each charge that the defect held. A relaxation stops, often at its first step in the second functional, once it is predicted to gain under 4 meV more in the first or 8 meV in the second, and that gain is counted. One that runs out of steps may have up to 50 meV left. The size correction (after Kumagai and Oba) uses a static permittivity of 18 to 22 by axis.", "Only the nearest neighbours are listed, so longer bonds may be left out.", "In our tests on nine oxides of Zn, Cd or main-group metals, DD-RSH-CAM's gap was always wider than the measured one, by 0.7 eV on average. So this gap may be too wide, and levels may lie nearer one edge or both than is given.", "The remaining notes are on the crystal's structure and ground state.", "The gap in r²SCAN is typically 20 to 30% too narrow, by our tests."], "caution": "Some of these results are doubtful; see the notes after them.", "structure": {"cell": {"a": 6.297, "b": 8.805, "c": 3.1}, "sites": [["Mg", "2a", 0, 0, 0], ["Mg", "4f", 0.25, 0.25, 0.5], ["Hg", "2b", 0.5, 0, 0], ["O", "4h", 0.2184, 0, 0.5], ["O", "4i", 0, 0.2371, 0]], "relaxed_in": "r²SCAN", "starting_structure": "a guess, made by putting other elements into a known structure and scaling its cell"}, "values": {"host_band_gap_eV": 3.3, "stable_charges": [0, -1], "further_charges_may_be_stable": true, "transition_levels": [{"charges": "0/-1", "above_valence_band_eV": 0.98, "below_conduction_band_eV": 2.33}]}, "ground_state": {"method": "r²SCAN", "program": "our DFT code", "energy_above_hull_meV_per_atom": 171, "magnetic_order": "none"}, "notes_on_the_results": {"notes": ["VASP then ran DD-RSH-CAM on three of the defect's structures and on the perfect cell, with the atoms held. Those are the states that were stable in r²SCAN or might become so, and the hybrid hasn't tested any other charge. The valence-band top is the perfect cell's highest level, moved by r²SCAN's step from its k-point to the true top, and the gap of 3.3 eV is DD-RSH-CAM's by our DFT code. These values leave out spin–orbit coupling, which narrows the ground state's gap by 0.05 eV. DD-RSH-CAM's share of exact exchange falls from 100% at short range to 24% at long range, which is the inverse of the crystal's electronic permittivity, and is half way between at 0.3 Å.", "As the Fermi level rises through the gap, the defect's charge goes from 0 to −1. (0/−1) lies 0.98 eV above the valence-band top and 2.33 eV below the conduction-band bottom. No positive state was found to be stable in the gap (but no starting structure put a second hole into the first one's distortion).", "Counting from the valence-band top, the study from r²SCAN's energies, in HSE06's gap of 2.1 eV, has (0/−1) at 0.64 eV. That puts (0/−1) 1.51 eV below HSE06's conduction-band bottom. That study's energy at a charge of 0 isn't plain r²SCAN's, whose self-interaction tends to spread a carrier. The trapped hole's energy is taken from its orbital, as calculated in the same structure without that carrier.", "At a charge of −1, it has 6 O at 2.20 to 2.30 Å, where Hg had 6 O at 2.31 to 2.35 Å. At a charge of 0, with one unpaired electron and 86% of the atoms' spin on four O and one Hg, it has 6 O at 2.20 to 2.27 Å, where Hg had 6 O at 2.31 to 2.35 Å.", "At a charge of +1, DD-RSH-CAM leaves a force of 1.5 eV/Å, net of any in the perfect cell, on an atom of a localised state that misses being stable by 0.39 eV, so that state might gain up to some tenths of an eV by relaxing. With self-interaction taken out, the study in r²SCAN traps a hole 0.64 eV from the valence-band top, at a charge of 0. Methods can differ by half an eV or more on such a carrier, even on one structure."]}, "run_times": {"this_property": ["Our DFT code, r²SCAN DFPT permittivity and Born charges with their ground state (8 atoms, 180 k-points, further k-points of its own for the field's response): 16 s on 16 vCPUs (AMD EPYC).", "Our DFT code, RPA@r²SCAN dielectric matrix at one q-point with its ground state (8 atoms, 9 k-points, 771 empty bands, 150 eV screening cutoff): 11 s on 4 vCPUs (AMD EPYC).", "Our DFT code, DD-RSH-CAM single point (8 atoms, 225 k-points): 27 s on 16 vCPUs (AMD EPYC).", "Our DFT code, DD-RSH-CAM's screened stand-in single point with band energies (8 atoms, 225 k-points, bands at 4 k-points): 66 s on 16 vCPUs (AMD EPYC).", "Our DFT code, r²SCAN single point (8 atoms, 120 k-points): 4 s on 4 vCPUs (AMD EPYC).", "Our DFT code, HSE06 single point with band energies (8 atoms, 225 k-points, bands at 4 k-points): 50 s on 16 vCPUs (AMD EPYC).", "Our DFT code, r²SCAN single point with band energies (8 atoms, 250 k-points, bands at 4 k-points): 4 s on 4 vCPUs (AMD EPYC).", "Our DFT code, r²SCAN DFPT Γ-point phonons, permittivity and Born charges with their ground state (8 atoms, 180 k-points, further k-points of its own for the field's response): 21 s on 16 vCPUs (AMD EPYC).", "pydefect, finite-size charge corrections, 16 runs: 2 to 3 s each on 4 vCPUs (AMD EPYC), summing to 34 s.", "Its runs, timed or not, include those on the perfect crystal, and the semilocal search for the defect's structures."]}}